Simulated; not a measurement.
{"formula": "Sr2CaV2O8", "space_group": "R-3m", "property": "Seebeck coefficient against doping and temperature", "of": {"carriers": "holes"}, "method": {"name": "Boltzmann equation at a constant relaxation time, on r²SCAN's bands with spin–orbit coupling", "program": "The DFT code and BoltzTraP2 26.3.1", "known_error": "In our only tests with gaps over 1 eV in r²SCAN, on three oxides and TiCoSb, whose gaps reach 2.2 eV, it fell short of all 14 measured coefficients, typically by a third."}, "notes": ["BoltzTraP2 interpolated the bands from 101 k-points that symmetry leaves distinct, and misses further points near the edges by about 1 meV.", "Each mass is that of one parabolic band with as many holes and the same conductivity or Seebeck coefficient.", "The values without an axis are for grains of all orientations side by side.", "While one sign of carrier conducts, the coefficient depends on how the relaxation time changes with energy, and not on its length. The second set of values has scattering in proportion to the density of states, which in doped crystals missed measurements by more, nearly always falling short, and sometimes had the wrong sign.", "Doping only moves the Fermi level in the static crystal's bands, which is crude at 10²¹ per cm³. Phonon drag and polarons are left out, and whether the crystal can be so doped or so heated isn't calculated.", "The remaining notes are on the crystal's structure and ground state.", "In our tests on thirteen oxides of pentavalent V, the gap in r²SCAN was from 13% narrower than the measured one to 30% wider, and more often wider."], "caution": "Some of these results are doubtful; see the notes after them.", "values": {"net_doping_per_cm3": [1e+18, 1e+19, 1e+20, 1e+21], "seebeck_coefficient_microvolt_per_K": {"300 K": [746, 548, 353, 173], "600 K": [822, 624, 426, 229], "900 K": [855, 657, 458, 260]}, "seebeck_coefficient_with_scattering_by_density_of_states_microvolt_per_K": {"300 K": [651, 454, 263, 117], "600 K": [769, 571, 374, 187], "900 K": [817, 619, 421, 225]}, "seebeck_coefficient_by_axis_microvolt_per_K": {"a": {"300 K": [732, 534, 339, 163], "600 K": [814, 616, 418, 223], "900 K": [852, 654, 455, 258]}, "c": {"300 K": [817, 619, 418, 208], "600 K": [846, 648, 449, 247], "900 K": [864, 666, 467, 267]}}, "conductivity_over_relaxation_time_1e18_per_ohm_m_s": {"300 K": [0.0099, 0.099, 0.98, 9.3], "600 K": [0.008, 0.08, 0.8, 7.6], "900 K": [0.0063, 0.063, 0.63, 6.0]}, "conductivity_over_relaxation_time_by_axis_1e18_per_ohm_m_s": {"a": {"300 K": [0.012, 0.12, 1.2, 11], "600 K": [0.009, 0.09, 0.9, 8.5], "900 K": [0.0069, 0.069, 0.69, 6.6]}, "c": {"300 K": [0.0051, 0.052, 0.53, 6.3], "600 K": [0.0059, 0.059, 0.59, 6.0], "900 K": [0.005, 0.05, 0.5, 4.9]}}, "fermi_level_below_the_valence_band_top_eV": {"300 K": [-0.15, -0.09, -0.03, 0.04], "600 K": [-0.37, -0.25, -0.13, 0.0], "900 K": [-0.61, -0.43, -0.26, -0.07]}, "conductivity_mass_in_electron_masses": {"300 K": [2.8, 2.8, 2.9, 3.0], "600 K": [3.5, 3.5, 3.5, 3.7], "900 K": [4.5, 4.5, 4.5, 4.7]}, "seebeck_mass_in_electron_masses": {"300 K": [7.1, 7.1, 7.2, 7.6], "600 K": [6.4, 6.4, 6.4, 6.2], "900 K": [5.5, 5.5, 5.5, 5.3]}, "highest_power_factor_over_relaxation_time_1e10_W_per_m_K2_s": {"300 K": 28, "600 K": 40, "900 K": 41}, "doping_at_that_power_factor_per_cm3": {"300 K": 1e+21, "600 K": 1e+21, "900 K": 1e+21}, "seebeck_coefficient_at_that_power_factor_microvolt_per_K": {"300 K": 173, "600 K": 229, "900 K": 260}, "gap_of_these_bands_eV": 4.07}, "structure": {"cell": {"a": 5.592, "c": 19.776}, "sites": [["Sr", "6c", 0, 0, 0.1997], ["Ca", "3a", 0, 0, 0], ["V", "6c", 0, 0, 0.4033], ["O", "6c", 0, 0, 0.3187], ["O", "18h", 0.1657, 0.8343, 0.0982]], "relaxed_in": "r²SCAN", "starting_structure": "a calculated one from the Open Quantum Materials Database"}, "ground_state": {"method": "r²SCAN", "program": "dft", "energy_above_hull_meV_per_atom": 18, "magnetic_order": "none"}, "notes_on_the_results": {"notes": ["The bands have a gap of 4.07 eV, against a gap of 4.07 eV without spin–orbit coupling.", "Within 0.3 eV of their top, the valence bands have maxima at Γ (one valley), at the zone-boundary point k = (0, 0, 1.5) (one valley, 0.03 eV lower), at the zone-boundary point k = (0, 0, 1.5) (one valley, 0.05 eV lower), at the zone-boundary point k = (0, 0, 1.5) (one valley, 0.22 eV lower) and further off at other points. Here k is in the reciprocal axes of the conventional cell. Valleys with a barrier of under 15 meV between them count as one.", "The highest power factor is sought among the dopings of 10¹⁷ to 10²¹ per cm³ that give the coefficient the carriers' own sign, and leave the Fermi level within 0.5 eV of the gap. At 300, 600 and 900 K it is still rising at one of those limits."]}, "run_times": {"this_property": ["r²SCAN+SOC single point with band energies, 2 runs (13 atoms, 4×4×4 k-mesh): 21 s (bands at 32 k-points) and 32 s (bands at 109 k-points) on 16 vCPUs (Intel Xeon).", "BoltzTraP2, band interpolation and Boltzmann transport (13 atoms, 12 bands, 101 irreducible k-points): 6 s on 4 vCPUs (Intel Xeon).", "BoltzTraP2, band interpolation and search for valleys (13 atoms, 12 bands, 101 irreducible k-points): 2 s on 4 vCPUs (Intel Xeon).", "Together these used 15 vCPU-minutes."]}}